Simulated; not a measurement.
{"formula": "NaSb3F10", "space_group": "P6_3", "property": "refractive index and optical absorption", "method": {"name": "r²SCAN by independent particles, moved to HSE06's gap, without excitons, local fields, phonons or spin–orbit coupling", "program": "dft", "known_error": "In our tests on 54 crystals with direct gaps over 1.2 eV, it missed the refractive index measured below the gap by 3% on average, while Abbe numbers were about a quarter too high, and absorption near the edge was often only half the measured."}, "notes": ["If p, d or f levels of Sb form a band edge, spin–orbit coupling mixes them, which can brighten a weak or forbidden transition, though not one that parity forbids.", "The onsets rest on HSE06's gap, which is too narrow in such halides, and leave out excitons, which lower a real edge and so take back part of that error. In our tests on five, that gap lay from 1.5 eV under the measured edge of absorption to 0.3 above it.", "Coordinates of k are in the reciprocal axes of the conventional cell.", "The remaining notes are on the crystal's structure and ground state.", "The gap of a halide in r²SCAN is typically 25 to 35% too narrow, by our tests."], "caution": "Some of these results are doubtful; see the notes after them.", "structure": {"cell": {"a": 8.226, "c": 7.634}, "sites": [["Na", "2b", "1/3", "2/3", 0], ["Sb", "6c", 0.1193, 0.3398, 0.4137], ["F", "2b", "1/3", "2/3", 0.4231], ["F", "6c", 0.0367, 0.5426, 0.8816], ["F", "6c", 0.1107, 0.8861, 0.8241], ["F", "6c", 0.1922, 0.3951, 0.1691]], "relaxed_in": "r²SCAN", "starting_structure": "a measured one from the Crystallography Open Database"}, "values": {"refractive_index_at_long_wavelengths": 1.62, "electronic_permittivity": 2.61, "refractive_index_at_589_nm": 1.64, "refractive_index_at_589_nm_by_polarisation": {"across c": 1.66, "along c": 1.59}, "birefringence_at_long_wavelengths": 0.066, "birefringence_at_589_nm": 0.073, "abbe_number": 38, "onset_of_direct_absorption_at_1_per_μm_eV": 6.4, "onset_above_band_gap_eV": 0.07, "onset_of_direct_absorption_at_10_per_μm_eV": 6.49, "direct_absorption_at_589_nm_per_μm": 0, "efficiency_of_an_ideal_solar_cell_0.5_μm_thick_by_direct_absorption_percent": 0.0}, "measured": ["The measured optical gap is 5 eV, at an unstated temperature, taken here to be of the form with space group P6_3 (quoted by Feng et al., Journal of Materials Chemistry C, 2014).", "A measured optical gap includes the effect of vibrations, which usually narrow it, by as much as 1 eV in the widest gaps. The exciton's binding lowers it too, and only some calculations include that. It can lie above a calculated one where the gap is indirect or forbidden, or where it is read from a Tauc plot, which depends on the kind of transition that is assumed."], "ground_state": {"method": "r²SCAN", "program": "dft", "energy_above_hull_meV_per_atom": 0, "magnetic_order": "none"}, "notes_on_the_results": {"notes": ["Every transition is moved up by 0.84 eV, which makes the least direct gap 6.35 eV, as in HSE06. That is also its band gap, to within 0.02 eV.", "The transition across r²SCAN's least direct gap, at a point near k = (0, 0, 0.16), is forbidden or nearly so: its Kane energy 2|p|²/m is under 0.01 eV. The first transition at that point whose mean Kane energy is 1 eV or more lies 0.13 eV higher.", "The polarisations' onsets lie close together: their spread, from where one reaches 1 per μm to where all do, is 0.07 eV.", "Up to 13 eV, the mean ε₂, smoothed, has peaks of 4.3 at 7.1 eV and 3.0 at 9.0 eV.", "Spin–orbit coupling, which is left out, narrows the least direct gap by 0.07 eV, and may move the onsets by as much."]}, "run_times": {"this_property": ["HSE06 single point with band energies (28 atoms, 3×3×3 k-mesh, bands at 7 k-points): 46 s on 16 vCPUs (AMD EPYC).", "r²SCAN single point with independent-particle optics, 2 runs (28 atoms, 4×4×4 k-mesh): 65 s (1 k-point for the optics, 62 empty bands) and 32 min (99 empty bands) on 4 vCPUs (AMD EPYC).", "Together these used 2.4 vCPU-hours."]}}